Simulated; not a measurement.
{"formula": "MgIn2", "space_group": "C2/m", "property": "optical response and colour of a metal", "method": {"name": "r²SCAN", "program": "dft", "known_error": "In our tests on 21 metals, its reflectance near 633 nm missed the measured one by 4 percentage points in the median, but by 19 to 28 in copper, TiN and AuAl₂, and in an earlier test by 38 in VN."}, "notes": ["The spectrum is that of independent particles, without local fields or spin–orbit coupling. The free electrons' damping isn't calculated, but taken as 0.1 eV. The transitions between bands are smeared by 0.1 eV, and their lifetimes, which would smooth peaks and dips, are left out.", "A reflectance is a flat surface's at normal incidence, and the colour is that of its mirror reflection in daylight. They and ε are means over polarisations. The film is free-standing and has that mean ε, and the sunlight is AM1.5G. The sphere is far smaller than the wavelength, and a value for a range is a mean over photon energy.", "The lowest plasmon is taken as the first energy at which ε₁ rises through zero with an ε₂ under 2, or under 5 if that zero is sharp. The strongest peak of energy loss can lie far higher. Over 8 eV ε₁ often grazes zero, so the plasmon can be many eV wide, and another zero could have counted. Its energy hasn't been tested against measurement."], "caution": "The crystal's structure or ground state is in some doubt; see the notes after the results.", "values": {"unscreened_plasma_energy_of_free_electrons_eV": 8.37, "least_unscreened_plasma_energy_over_polarisations_eV": 7.5, "polarisation_of_plasmon_and_onset": "in the direction in which the crystal conducts best", "lowest_plasmon_eV": 11.25, "interband_onset_eV": null, "reflectance_percent": {"450 nm": 90, "550 nm": 90, "633 nm": 90, "650 nm": 90}, "permittivity_at_633_nm": {"ε1": -40, "ε2": 15}, "interband_ε2": {"0.5 eV": 172, "0.75 eV": 84, "1 eV": 68, "1.25 eV": 51, "1.5 eV": 32, "2 eV": 13, "3 eV": 3.9, "5 eV": 0.88}, "plasmonic_quality_−ε1/ε2_at_633_nm": 2.7, "colour_CIELAB": {"L*": 96, "a*": 0, "b*": 0, "C*": 0}, "sunlight_absorbed_by_an_opaque_piece_percent": 10, "daylight_through_a_10_nm_film_percent": 16, "width_of_hyperbolic_range_eV": 0.0, "absorption_of_a_small_sphere_in_water_um2_per_um3": {"400 to 700 nm": 3.7, "700 to 1350 nm": 1.0}, "mean_interband_ε2_from_800_to_2500_nm": 72}, "structure": {"cell": {"a": 12.505, "b": 3.336, "c": 7.342, "beta": 108.26}, "sites": [["Mg", "4i", 0.0312, 0, 0.2999], ["In", "4i", 0.3195, 0, 0.363], ["In", "4i", 0.364, 0, 0.9637]], "relaxed_in": "r²SCAN", "starting_structure": "a calculated one from the Alexandria database"}, "ground_state": {"method": "r²SCAN", "program": "dft", "energy_above_hull_meV_per_atom": 51, "magnetic_order": "none"}, "notes_on_the_results": {"notes": ["The free electrons' plasma energy is 8.37 eV (8.8 along b, 8.7 perpendicular to the bc plane and 7.5 along c). The plasmon is given for light polarised in the direction in which the crystal conducts best. With the transitions between bands, the lowest plasmon lies at 11.25 eV, where that polarisation's ε₁ rises through zero and ε₂, with the free electrons' part, is 0.08.", "For light polarised in the direction in which the crystal conducts best, the ε₂ of the transitions between bands is already over 1 at 0.3 eV, the lowest energy that is looked at, so no onset is given. But it falls under 1 higher up. Counting only energies below 5 eV, it stays there longest from 4.52 eV, and that stretch lasts up to 20 eV, as far as is looked. A clear window, in which it stays under 1 just above the plasmon, is looked for only where the plasmon lies under 5 eV.", "At 633 nm, depending on the polarisation, the reflectance runs from 88 to 91%, a contrast of 4 points by the unrounded values.", "The absorption of a small sphere of it in water has no strong, clear peak between 0.5 and 5 eV, but rises to 103 μm² per μm³ by 5 eV. The sphere's plasmon needs ε₁ near −3.5 and a small ε₂.", "The remaining notes are on the crystal's structure and ground state.", "Another structure of this formula, one built by analogy with a form of MgAl₂, in space group I4_1/amd, lies 32 meV per atom below the crystal."]}, "run_times": {"this_property": ["r²SCAN single point with independent-particle optics (6 atoms, 441 k-points, 80 bands, k·p interpolation between the k-points): 1.8 min on 4 vCPUs (Intel Xeon)."]}}